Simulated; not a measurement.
{"formula": "Ti6MoNi5", "space_group": "Immm", "property": "plasma frequency and Fermi velocity", "method": {"name": "r²SCAN", "program": "The DFT code and BoltzTraP2 26.3.1", "known_error": "In our tests on 28 metals, its plasma frequencies missed the measured ones by 13% in the median and were mostly too high, most of all in the magnets Fe and FeSn, at 1.7 and 2.6 times the measured."}, "notes": ["BoltzTraP2 interpolated the bands from 11263 irreducible k-points. The sums over the Fermi surface are at 300 K, without spin–orbit coupling. The plasma frequency is Drude's, unscreened. All electrons are taken to have one mean free path λ, which isn't calculated. Correlations that make electrons heavier are left out.", "These are the figures of the magnetic order that is given, and can change much with that order."], "caution": "The crystal's structure or ground state is in some doubt; see the notes after the results.", "values": {"plasma_frequency_eV": 2.58, "rms_fermi_velocity_1e5_m_per_s": 1.78, "resistivity_times_mean_free_path_1e-16_ohm_m2": 14.5, "lowest_plasma_frequency_eV": 2.42, "highest_plasma_frequency_eV": 2.7, "resistivity_times_mean_free_path_along_best_axis_1e-16_ohm_m2": 13.3, "resistivity_times_mean_free_path_along_worst_axis_1e-16_ohm_m2": 16.5}, "structure": {"cell": {"a": 4.288, "b": 5.996, "c": 12.839}, "sites": [["Ti", "4g", 0, 0.2552, 0], ["Ti", "8l", 0, 0.2471, 0.3328], ["Mo", "2b", 0, 0.5, 0.5], ["Ni", "2c", 0.5, 0.5, 0], ["Ni", "4i", 0, 0, 0.1661], ["Ni", "4j", 0.5, 0, 0.3243]], "relaxed_in": "r²SCAN", "starting_structure": "a calculated one from the Alexandria database"}, "ground_state": {"method": "r²SCAN", "program": "dft", "energy_above_hull_meV_per_atom": 45, "magnetic_order": "antiferromagnetic", "kind_of_order_is_decided_in_this_method": false}, "notes_on_the_results": {"notes": ["The plasma frequency is 2.70 eV along a, 2.61 along b and 2.42 along c, with a root mean square of 2.58. On their own k-mesh, these sums have 1.10 states per eV and atom at the Fermi level.", "The resistivity times λ is 13.3 × 10⁻¹⁶ Ω m² along a, 14.2 along b and 16.5 along c, with a harmonic mean of 14.5.", "The remaining notes are on the crystal's structure and ground state.", "The magnetic order is undecided, since the lowest states are too close to rank with confidence. DFT often gives a metal weak moments that the real one lacks, so this one's may not be real."]}, "run_times": {"this_property": ["r²SCAN single point with band energies, 84 runs (24 atoms, 288 k-points, spin-polarised): from 1.7 min (bands at 184 k-points) to 3.6 min (bands at 230 k-points) on 16 vCPUs, summing to 3.6 h.", "BoltzTraP2, band interpolation and Boltzmann transport, 4 runs (24 atoms): from 5 s (36 bands, 88 irreducible k-points) to 20 s (36 bands, 1,381 irreducible k-points) on 4 vCPUs (AMD EPYC), summing to 45 s.", "BoltzTraP2, band interpolation and Boltzmann transport, 2 runs (24 atoms, 38 bands): 56 s (4,069 irreducible k-points) and 6.3 min (11,263 irreducible k-points) on 32 vCPUs (Intel Xeon).", "Together these used 62 vCPU-hours."]}}